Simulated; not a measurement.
{"formula": "Bi2MgTiO6", "space_group": "R3", "property": "dielectric response", "method": {"name": "r²SCAN perturbation theory, at 0 K", "program": "dft", "known_error": "In our tests of r²SCAN on salts of Pb or Bi, without spin–orbit coupling, the static permittivity was typically 17% from the measured one and up to 68% (12 crystals), and no electronic permittivity under 10 was compared with a measurement."}, "notes": ["r²SCAN can greatly overstate the polar distortion of a salt of Pb or Bi, and the frequencies and the static permittivity may then be well off.", "The indices and the reflectance, at normal incidence, hold well below the gap and above the vibrations, and the polarisability is by Clausius and Mossotti's relation. A single permittivity is a mean over directions, and the single index and the reflectance follow from the mean electronic permittivity. The principal indices are listed lowest first, and the birefringence is their spread.", "Tensors have x along a and y in the plane of a and b, and a Born tensor is that of the atom at its site's listed position, with a row for each direction of the field. An element's sites are numbered in the structure's order.", "The listed frequencies are harmonic, at Γ and transverse, with each degenerate set given once. Stability away from Γ wasn't calculated.", "The static permittivity is for a cell that keeps its shape, so it leaves out any part from a piezoelectric strain.", "The remaining notes are on the crystal's structure and ground state.", "With spin–orbit coupling a gap in r²SCAN is usually too narrow, so it needn't be nearer the real one than the gap without."], "caution": "Some of these results are doubtful; see the notes after them.", "structure": {"cell": {"a": 5.589, "c": 13.98}, "sites": [["Bi", "3a", 0, 0, 0], ["Bi", "3a", 0, 0, 0.493], ["Mg", "3a", 0, 0, 0.7162], ["Ti", "3a", 0, 0, 0.2173], ["O", "9b", 0.1041, 0.3623, 0.7821], ["O", "9b", 0.1108, 0.7722, 0.2795]], "relaxed_in": "r²SCAN", "starting_structure": "a calculated one from the Materials Project"}, "values": {"static_permittivity": 40.7, "electronic_permittivity": 5.77, "ionic_permittivity": 34.9, "refractive_index": 2.4, "principal_refractive_indices": [2.329, 2.437, 2.437], "birefringence": 0.108, "reflectance_below_the_gap": 0.17, "electronic_polarisability_Å3_per_formula_unit": 18.5, "static_permittivity_tensor": [[49.0, 0, 0], [0, 49.0, 0], [0, 0, 24.1]], "electronic_permittivity_tensor": [[5.94, 0, 0], [0, 5.94, 0], [0, 0, 5.42]], "born_charges_e": [{"site": "Bi1", "mean": 4.42, "tensor": [[4.19, 0.24, 0], [-0.24, 4.19, 0], [0, 0, 4.86]]}, {"site": "Bi2", "mean": 4.83, "tensor": [[5.36, -0.4, 0], [0.4, 5.36, 0], [0, 0, 3.76]]}, {"site": "Mg", "mean": 2.49, "tensor": [[2.55, 0.11, 0], [-0.11, 2.55, 0], [0, 0, 2.36]]}, {"site": "Ti", "mean": 4.75, "tensor": [[5.02, 0.59, 0], [-0.59, 5.02, 0], [0, 0, 4.2]]}, {"site": "O1", "mean": -2.64, "tensor": [[-2.72, -0.78, 0.46], [-0.36, -2.53, 0.12], [0.49, -0.03, -2.67]]}, {"site": "O2", "mean": -2.85, "tensor": [[-3.25, 0.87, 0.18], [0.81, -2.91, 0.71], [0.12, 0.81, -2.39]]}], "infrared_active_frequencies_cm-1": [79, 114, 137, 164, 242, 243, 285, 316, 326, 327, 353, 384, 402, 473, 488, 539, 554, 705], "permittivity_that_each_adds": [7.13, 0.01, 15.4, 3.4, 0.01, 0.57, 0.24, 0.63, 1.61, 3.22, 0.61, 0.8, 0.25, 0.1, 0.03, 0.82, 0.03, 0.01], "other_optical_frequencies_cm-1": [], "highest_polar_longitudinal_frequency_cm-1": 711}, "ground_state": {"method": "r²SCAN", "program": "dft", "energy_above_hull_meV_per_atom": 14, "magnetic_order": "none"}, "notes_on_the_results": {"notes": ["The k-mesh may be coarse for the vibrations. It wasn't refined further, since a small error in their forces would change the static permittivity by under 4%.", "Of the 34.9 that the ions add to the mean permittivity, 15.4 comes from the vibration at 137 cm⁻¹ (kinetic energy 52% O, 31% Bi and 14% Ti), 7.13 from that at 79 cm⁻¹ (91% Bi) and 3.40 from that at 164 cm⁻¹ (66% O and 18% Bi). The polar vibrations' mean frequency, weighted by what each adds and taken over inverse squares, is 127 cm⁻¹.", "The lowest optical vibration's kinetic energy is 91% Bi, and the highest one's 98% O.", "The remaining notes are on the crystal's structure and ground state.", "Without spin–orbit coupling, a wide gap in r²SCAN of an oxide of Bi is typically within about 10% of the measured edge of absorption."]}, "run_times": {"this_property": ["r²SCAN DFPT Γ-point phonons, permittivity and Born charges with their ground state (10 atoms, 4×4×4 k-mesh, further k-points of its own for the field's response): 38 s on 4 vCPUs (Intel Xeon 6975P-C)."]}}